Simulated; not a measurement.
{"formula": "C8H13NO6", "space_group": "P2_1", "property": "effective masses", "method": {"name": "r²SCAN+rVV10 without spin–orbit coupling or phonons, as the bare bands' conductivity masses, averaged over each edge's carriers at 300 K", "program": "The DFT code and BoltzTraP2 26.3.1"}, "notes": ["A carrier's mass is the harmonic mean over directions.", "The distance to the next band is the least at one k-point, among the states within 0.1 eV of the edge.", "A density-of-states mass gives the effective density of states at 300 K, and can lie under the conductivity mass where a band isn't parabolic.", "Values are capped at 50 mₑ. A heavier mass is only rough, and the interpolation's noise can make it far too light.", "Coordinates of k are in the reciprocal axes of the conventional cell.", "The remaining notes are on the crystal's structure and ground state.", "In a crystal of molecules, the gap in r²SCAN+rVV10 was typically 35 to 45% narrower than by G₀W₀ in our tests."], "structure": {"cell": {"a": 6.68, "b": 5.399, "c": 12.099, "beta": 96.12}, "sites": [["C", "2a", 0.0856, 0.0095, 0.271], ["C", "2a", 0.1484, 0.5, 0.744], ["C", "2a", 0.153, 0.7394, 0.2599], ["C", "2a", 0.1481, 0.4426, 0.955], ["C", "2a", 0.1882, 0.2228, 0.7259], ["C", "2a", 0.2197, 0.5949, 0.8622], ["C", "2a", 0.2729, 0.6783, 0.3742], ["C", "2a", 0.3258, 0.9344, 0.4186], ["H", "2a", -0.0162, 0.4434, 0.9476], ["H", "2a", 0.128, 0.3889, 0.4213], ["H", "2a", 0.1485, 0.1359, 0.2132], ["H", "2a", 0.1859, 0.6041, 0.5925], ["H", "2a", 0.1742, 0.7884, 0.865], ["H", "2a", 0.1928, 0.1922, 0.6366], ["H", "2a", 0.2003, 0.2519, 0.9528], ["H", "2a", 0.2031, 0.522, 0.0352], ["H", "2a", 0.248, 0.7118, 0.1932], ["H", "2a", 0.3258, 0.1516, 0.7716], ["H", "2a", 0.3468, 0.9404, 0.5092], ["H", "2a", 0.4059, 0.5662, 0.3629], ["H", "2a", 0.4586, 0.0086, 0.384], ["O", "2a", 0.0229, 0.0932, 0.764], ["O", "2a", 0.1515, 0.0819, 0.3825], ["O", "2a", 0.1506, 0.5602, 0.4468], ["O", "2a", 0.2377, 0.6504, 0.6688], ["O", "2a", 0.4579, 0.9263, 0.0857], ["O", "2a", 0.4738, 0.2925, 0.1583], ["N", "2a", 0.4477, 0.6061, 0.8744]], "relaxed_in": "r²SCAN+rVV10", "starting_structure": "a measured one from the Crystallography Open Database"}, "values": {"electron_mass_mₑ": 25, "electron_masses_by_direction_mₑ": {"along b": 9.9, "along a": "over 50", "normal to the ab plane": "over 50"}, "electron_density_of_states_mass_mₑ": 19, "effective_density_of_conduction_states_at_300_K_per_cm3": 2.1e+21, "conduction_bottom_at": "zone-boundary point k = (0.5, 0.5, 0)", "distance_to_the_next_conduction_band_eV": 0.0, "hole_mass_mₑ": 26, "hole_masses_by_direction_mₑ": {"along b": 12, "at 7° from a": "over 50", "at 7° from the normal to the ab plane": "over 50"}, "hole_density_of_states_mass_mₑ": 15, "effective_density_of_valence_states_at_300_K_per_cm3": 1.4e+21, "valence_top_at": "zone-boundary point k = (0.5, 0, −0.5)", "distance_to_the_next_valence_band_eV": 0.0}, "ground_state": {"method": "r²SCAN+rVV10", "program": "dft", "energy_above_hull_meV_per_atom": 340, "magnetic_order": "none"}, "notes_on_the_results": {"notes": ["Electrons, whose edge lies at the zone-boundary point k = (0.5, 0.5, 0): 9.89 mₑ along b, 54 along a and 2200 normal to the ab plane, with a harmonic mean of 25.0. Their density-of-states mass, with all bands and valleys, is 19.3 mₑ. Two bands meet at the edge, to within 5 meV.", "Holes, whose edge lies at the zone-boundary point k = (0.5, 0, −0.5): 12.1 mₑ along b, 53 at 7° from a and 84 at 7° from the normal to the ab plane, with a harmonic mean of 26.4. Their density-of-states mass, with all bands and valleys, is 14.9 mₑ. At the edge's own wavevector, the next band lies 0.18 eV lower. Among the states within 0.1 eV of the edge, that vertical distance falls to zero.", "The remaining notes are on the crystal's structure and ground state.", "Its volume ends 8% smaller than in the measured structure from which it began. The calculation leaves out thermal and zero-point expansion."], "on_the_method": {"known_error": "We have no test on crystals of molecules or on bands as narrow as its electrons' and holes', whose masses depend strongly on the functional, and whose real carriers often hop as small polarons."}}, "run_times": {"this_property": ["r²SCAN+rVV10 single point with band energies, 4 runs (56 atoms, 24 k-points): from 22 s (bands at 42 k-points) to 89 s (bands at 320 k-points) on 16 vCPUs, summing to 3.6 min.", "BoltzTraP2, band interpolation and Boltzmann transport (56 atoms, 6 bands, 119 irreducible k-points): 5 s on 4 vCPUs (Intel Xeon).", "Together these used 58 vCPU-minutes."]}}